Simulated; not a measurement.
{"formula": "SrLaSbTe", "space_group": "R3m", "property": "point defect", "of": {"defect": "interstitial H"}, "method": {"name": "r²SCAN+rVV10 supercell at one k-point, searched from several starting structures in PBEsol, corrected for its size, and set against HSE06's band edges", "program": "VASP 6.6.1, with our DFT code for the band edges and the permittivity, and pydefect 0.10.1 for the correction", "known_error": "Hydrogen's levels were 0.07 eV from measured ones on average in eight semiconductors; formation energies were 0.5 eV off for Schottky and Frenkel pairs, nearly all in halides, and a like calculation of neutral oxygen vacancies was 0.8 eV off."}, "notes": ["Charges from +1 to −1 were calculated, in a supercell of 48 atoms whose images lie 12.4 Å apart. There, at one mean-value k-point, away from Γ, VASP relaxed twelve defect structures with PBEsol, and then, with r²SCAN+rVV10, the best at each charge that the defect held. A relaxation stops, often at its first step in the second functional, once it is predicted to gain under 4 meV more in the first or 8 meV in the second, and that gain is counted. One that runs out of steps may have up to 50 meV left. The size correction (after Kumagai and Oba) uses a static permittivity of 14.7 to 19.0 by axis.", "H₂ is taken as no richer than at 1000 K and 1 bar, and all else is at 0 K.", "Only its likeliest places were calculated, so a lower one may have been missed. Only the nearest neighbours are listed, so longer bonds may be left out.", "The remaining notes are on the crystal's structure and ground state.", "Without spin–orbit coupling, a narrow gap in r²SCAN+rVV10 of a compound of Sb, Te, Hg or Tl can be too wide as well as too narrow.", "With spin–orbit coupling a gap in r²SCAN+rVV10 is usually too narrow, so it needn't be nearer the real one than the gap without."], "caution": "Some of these results are doubtful; see the notes after them.", "values": {"host_band_gap_eV": 0.91, "stable_charges": [1, -1], "further_charges_may_be_stable": true, "transition_levels": [{"charges": "+1/-1", "above_valence_band_eV": 0.67, "below_conduction_band_eV": 0.24}], "formation_energy_with_fermi_level_at_valence_band_top_eV": {"+1": 0.79, "-1": 2.12}, "formation_energy_with_fermi_level_in_mid_gap_eV": 1.24, "growth_for_these_energies": {"favours_the_defect": "most", "chemical_potentials_from_elements_at_0_K_eV": {"H": -0.71}, "in_equilibrium_with": ["H₂ gas at 1000 K and 1 bar"]}}, "structure": {"cell": {"a": 4.674, "c": 22.954}, "sites": [["Sr", "3a", 0, 0, 0], ["La", "3a", 0, 0, 0.4928], ["Sb", "3a", 0, 0, 0.7514], ["Te", "3a", 0, 0, 0.2448]], "relaxed_in": "r²SCAN+rVV10", "starting_structure": "a calculated one from the Alexandria database"}, "ground_state": {"method": "r²SCAN+rVV10", "program": "our DFT code", "energy_above_hull_meV_per_atom": 66, "magnetic_order": "none"}, "notes_on_the_results": {"notes": ["Aligned by the mean electrostatic potential, HSE06's valence-band top lies 0.13 eV below r²SCAN+rVV10's, and its conduction-band bottom 0.06 eV above r²SCAN+rVV10's, whose gap is 0.73 eV with the supercell's settings. These values leave out spin–orbit coupling, which narrows the ground state's gap by 0.20 eV. Unless it is said below, a deep level stays put while those edges move, so its depth changes by that edge's shift.", "The level (+1/−1) is where those two charges cross, but the charge 0 may be stable between them, since the search for a trapped electron found only one that has at most a quarter of its orbital on any one atom, and whose depth this method can't give. The charge of −1 may not be stable at all, since the state at a charge of 0 may lie lower.", "At a charge of +1, it has 1 Sb at 1.79 Å. At a charge of −1, it has 3 La at 2.51 Å and 1 Sb at 2.79 Å.", "Much of the conduction-band bottom lies on La, whose 4f levels r²SCAN+rVV10 misplaces, so the defect's levels are less sure than usual.", "These further numbers aren't settled. A state at a charge of 0 isn't counted, since a carrier might trap itself more deeply. If it is counted, then by r²SCAN+rVV10's own states, at +1, 0 and −1, the metastable (+1/0) lies 0.05 eV below the conduction-band bottom. At a charge of 0 the search for a trapped electron found one that is bound by 0.15 eV, but only 21% of it lies on its leading atom. The distortion that traps the electron costs 0.45 eV, so that its light would peak at 0.32 eV."]}, "run_times": {"this_property": ["Our DFT code, r²SCAN single point, 2 runs (4 atoms): 5 s (64 k-points) and 9 s (256 k-points) on 4 vCPUs (AMD EPYC).", "Our DFT code, r²SCAN single point with band energies, 3 runs (4 atoms): from 6 s (108 k-points, bands at 4 k-points) to 13 s (196 k-points, bands at 98 k-points) on 4 vCPUs (AMD EPYC), summing to 27 s.", "Our DFT code, HSE06 single point (4 atoms, 108 k-points): 15 s on 16 vCPUs (AMD EPYC).", "Our DFT code, r²SCAN DFPT Γ-point phonons, permittivity and Born charges with their ground state (4 atoms, 196 k-points, further k-points of its own for the field's response): 38 s on 16 vCPUs (AMD EPYC).", "pydefect, finite-size charge corrections, 17 runs: 2 to 3 s each on 4 vCPUs, summing to 36 s.", "Its runs, timed or not, include those on the perfect crystal, and any on an element, but not those behind its hull of competing phases."]}}